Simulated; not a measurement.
{"formula": "C12H18N4O2", "space_group": "C2/c", "property": "electric field gradients and quadrupole couplings", "method": {"name": "r²SCAN+rVV10", "program": "dft", "known_error": "In our tests on 74 crystals, 83 quadrupole couplings of various elements lay typically 10% from the measured ones, and within 25% four times in five, though small ones can be far off."}, "notes": ["The gradients are for atoms at rest. Vzz is the tensor's principal value of largest size. A coupling is the size of eQVzz/h, for the isotope's tabulated quadrupole moment Q (Stone, IAEA, INDC(NDS)-0833, 2021). A site's number counts its element's sites in the structure's order.", "Our tests had no ²H, and no ¹⁴N in a molecule. Where water or a CH₃, NH₃ or NH₄ group turns, a measured coupling is an average, and can be far smaller.", "The remaining notes are on the crystal's structure and ground state.", "In a crystal of molecules, the gap in r²SCAN+rVV10 was typically 35 to 45% narrower than by G₀W₀ in our tests."], "caution": "Some of these results are doubtful; see the notes after them.", "values": {"sites": {"C1": {"Vzz_1e21_V_per_m2": 1.27, "asymmetry": 0.73}, "C2": {"Vzz_1e21_V_per_m2": -2.3, "asymmetry": 0.59}, "C3": {"Vzz_1e21_V_per_m2": -2.0, "asymmetry": 0.24}, "C4": {"Vzz_1e21_V_per_m2": 0.67, "asymmetry": 0.33}, "C5": {"Vzz_1e21_V_per_m2": 3.81, "asymmetry": 0.23}, "C6": {"Vzz_1e21_V_per_m2": 3.29, "asymmetry": 0.26}, "H1": {"Vzz_1e21_V_per_m2": 2.99, "asymmetry": 0.11, "isotope": "2H", "quadrupole_coupling_size_MHz": 0.207, "highest_NQR_line_MHz": 0.161}, "H2": {"Vzz_1e21_V_per_m2": 2.72, "asymmetry": 0.04, "isotope": "2H", "quadrupole_coupling_size_MHz": 0.188, "highest_NQR_line_MHz": 0.143}, "H3": {"Vzz_1e21_V_per_m2": 2.71, "asymmetry": 0.03, "isotope": "2H", "quadrupole_coupling_size_MHz": 0.187, "highest_NQR_line_MHz": 0.142}, "H4": {"Vzz_1e21_V_per_m2": 2.77, "asymmetry": 0.09, "isotope": "2H", "quadrupole_coupling_size_MHz": 0.191, "highest_NQR_line_MHz": 0.148}, "H5": {"Vzz_1e21_V_per_m2": 2.79, "asymmetry": 0.21, "isotope": "2H", "quadrupole_coupling_size_MHz": 0.193, "highest_NQR_line_MHz": 0.155}, "H6": {"Vzz_1e21_V_per_m2": 2.7, "asymmetry": 0.07, "isotope": "2H", "quadrupole_coupling_size_MHz": 0.187, "highest_NQR_line_MHz": 0.143}, "H7": {"Vzz_1e21_V_per_m2": 2.66, "asymmetry": 0.08, "isotope": "2H", "quadrupole_coupling_size_MHz": 0.184, "highest_NQR_line_MHz": 0.142}, "H8": {"Vzz_1e21_V_per_m2": 2.67, "asymmetry": 0.05, "isotope": "2H", "quadrupole_coupling_size_MHz": 0.185, "highest_NQR_line_MHz": 0.141}, "H9": {"Vzz_1e21_V_per_m2": 2.6, "asymmetry": 0.05, "isotope": "2H", "quadrupole_coupling_size_MHz": 0.18, "highest_NQR_line_MHz": 0.137}, "O": {"Vzz_1e21_V_per_m2": 15.7, "asymmetry": 0.95, "isotope": "17O", "quadrupole_coupling_size_MHz": 9.73, "highest_NQR_line_MHz": 2.6}, "N1": {"Vzz_1e21_V_per_m2": -4.89, "asymmetry": 0.09, "Vzz_axis": "at 85° to its shortest bond (to C)", "isotope": "14N", "quadrupole_coupling_size_MHz": 2.42, "highest_NQR_line_MHz": 1.87}, "N2": {"Vzz_1e21_V_per_m2": -6.92, "asymmetry": 0.19, "Vzz_axis": "at 54° to its shortest bond (to C)", "isotope": "14N", "quadrupole_coupling_size_MHz": 3.42, "highest_NQR_line_MHz": 2.73}}}, "structure": {"cell": {"a": 15.589, "b": 9.235, "c": 9.148, "beta": 118.66}, "sites": [["C", "8f", 0.005, 0.203, 0.3328], ["C", "8f", 0.0329, 0.2175, 0.9657], ["C", "8f", 0.0587, 0.1594, 0.5937], ["C", "8f", 0.1313, 0.4786, 0.2721], ["C", "8f", 0.1555, 0.3264, 0.2394], ["C", "8f", 0.2232, 0.4331, 0.875], ["H", "8f", 0.0773, 0.2404, 0.9075], ["H", "8f", 0.0881, 0.4738, 0.3376], ["H", "8f", 0.0871, 0.4665, 0.6529], ["H", "8f", 0.1084, 0.1201, 0.7172], ["H", "8f", 0.1716, 0.0488, 0.4561], ["H", "8f", 0.1975, 0.2667, 0.3552], ["H", "8f", 0.1988, 0.3328, 0.175], ["H", "8f", 0.2028, 0.3202, 0.8788], ["H", "8f", 0.2312, 0.0656, 0.1864], ["O", "8f", 0.2231, 0.0162, 0.9586], ["N", "8f", 0.0668, 0.2447, 0.1317], ["N", "8f", 0.0819, 0.1517, 0.4675]], "relaxed_in": "r²SCAN+rVV10", "starting_structure": "a measured one from the Crystallography Open Database"}, "ground_state": {"method": "r²SCAN+rVV10", "program": "dft", "energy_above_hull_meV_per_atom": 173, "magnetic_order": "none"}, "notes_on_the_results": {"notes": ["By Löwdin's projections, N1's p orbital along the axis of Vzz holds 1.46 electrons, and the two across it 1.19 each on average; N2's p orbital along the axis of Vzz holds 1.53 electrons, and the two across it 1.19 each on average. These counts move charge from anions to cations, so they compare only between sites with like neighbours, and to about 0.03 electron. In our tests such counts followed large changes of a gradient, but not always those of about 10%.", "Where the asymmetry is near 1, Vzz's sign and axis say little.", "The remaining notes are on the crystal's structure and ground state.", "Its volume ends 6% smaller than in the measured structure from which it began. The calculation leaves out thermal and zero-point expansion."]}, "run_times": {"this_property": ["r²SCAN+rVV10 single point with electric field gradients (72 atoms, 4×4×4 k-mesh): 20 s on 16 vCPUs (AMD EPYC).", "r²SCAN+rVV10 single point (72 atoms, 4×4×4 k-mesh): 34 s on 16 vCPUs (Intel Xeon).", "Together these used 14 vCPU-minutes."]}}